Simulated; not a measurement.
{"material": "amorphous SiO₂/largely crystalline HfO₂ with an oxide layer of 75% W and 25% Pb", "family": "dipole layers between amorphous silica and largely crystalline hafnia", "design": {"dopant": "Pb", "codopant": "W", "share": 75}, "added_cations_1e14_per_cm2": {"Pb": 1.81, "W": 5.44}, "method": "Learned potentials made this structure. NEP89 quenched the two films, and PET-MAD relaxed them, and then, with every mass set to 25 u, melted the middle of the stack at 5000 K, held it at 3200 K for 4.5 ps, cooled it to 1400 K in 9 ps and then to 100 K, and relaxed it. r²SCAN at 500 eV (PAW, Γ point, dipole correction) then relaxed it for up to 12 steps, towards 0.12 eV/Å. Atoms tagged 0 stayed where the potentials put them, and those tagged 2 moved as one body. The undoped stacks' and crystalline oxides' values were calculated beforehand in the DFT code, with the same PAW files. A threshold shift is the vacuum step of a blank, which is the same stack with a layer of HfO₂, less this stack's.", "check_against_measurements": "This method missed its check: for six elements, differences between mean shifts were 0.32 V off, where 0.25 was allowed and predicting no change gives 0.44. That supports a large change's direction, and not its size. The other quantities are unchecked. No measured shift was compared for Pb. No measured shift was compared for W.", "limits": "There is no silicon channel, gate metal or fixed charge, and the layer was put at the interface by hand. The potentials have no explicit long-range electrostatics. PET-MAD's energies favour large dipoles more than r²SCAN's do, so it probably exaggerates differences between layers. The slab's free faces can set its gap. The melt's height is fixed by an assumed volume for each oxide, which the added thickness mostly repeats.", "note": "This is one small glass. Its step scatters from glass to glass by 0.6 to 1.2 V, depending on the layer, so only the mean of many is a prediction. A state's shares are as the DFT code divides it among the atoms, and another division would give other shares.", "zero_of_the_shifts": "The blank only adds HfO₂ to HfO₂, which should shift nothing, yet its vacuum step lies 0.26 ± 0.05 V from that of the stack with no layer, for an unknown cause. So the zero of these shifts is unsure by about that much, and those from the blank were mostly more negative than the measured ones.", "threshold_shift_of_all_cells_V": {"mean": -0.523, "standard_error": 0.065, "cells": 128, "mean_from_the_stack_with_no_layer": -0.258}, "r2SCAN": {"vacuum_step_hafnia_less_silica_eV": -0.655, "slab_gap_eV": 2.764, "highest_filled_state_shares": {"O": 0.95, "Si": 0.0, "Hf": 0.05, "W": 0.0, "Pb": 0.0}, "lowest_empty_state_shares": {"O": 0.4, "Si": 0.02, "Hf": 0.0, "W": 0.58, "Pb": 0.01}, "threshold_shift_V": -1.348, "largest_force_left_eV_per_angstrom": 0.117, "dopants": {"Pb": {"effective_coordination_number": 3.71, "oxygen_bond_angstrom": 2.448, "share_of_its_oxygens_on_Si": 0.0, "share_of_its_oxygens_on_Hf": 0.38}, "W": {"effective_coordination_number": 4.32, "oxygen_bond_angstrom": 1.826, "share_of_its_oxygens_on_Si": 0.23, "share_of_its_oxygens_on_Hf": 0.42}}, "Si_O_Si_bridges": 45, "oxygens_on_one_Si": 6, "O_O_bonds": 0}, "structure_from_the_learned_potentials": {"cell_angstrom": [10.5, 10.5, 31.0], "elements": "O O Si O Si Si Si O O O O Si O O O O O O O Si O Si O Si O Si Si O O Si O Si O O O O O Si O O Si O Si Si O O Si O O O O Si Si O O O Si O Si O O O O O O O O Si O Si Si O Hf O O Hf O Hf O O Hf O Hf O O O O O Hf Hf O O Hf O O O O Hf O O Hf O O O O O O O Hf Hf O O O O Hf O Hf O Hf Hf O O Hf Hf Hf O O Hf O O Hf O Hf O O O O Hf O Hf O O O O O W W O O O O O O O O O O Pb O W Pb O O W O O O O W W O O", "tags": "0111000110110110100101010110110110111100010001011111101100011000100111012211111112222121122112112121121111221221212222211222112122222111221121211111111111111111111111111111", "positions_angstrom": [[1.367, 3.552, 9.182], [2.099, 5.104, 11.183], [6.994, 4.727, 9.702], [4.001, 2.429, 13.5], [2.68, 0.043, 7.387], [1.785, 3.06, 7.686], [7.221, 2.867, 6.071], [3.975, 8.825, 13.463], [8.734, 8.735, 10.83], [1.906, 1.447, 7.619], [6.654, 9.855, 11.919], [3.873, 7.718, 12.271], [5.672, 4.278, 8.774], [8.976, 7.445, 15.083], [4.701, 6.385, 12.627], [3.459, 10.0, 8.733], [6.67, 8.88, 14.396], [0.466, 3.497, 6.761], [2.461, 7.602, 8.713], [10.204, 10.22, 13.243], [6.526, 1.433, 5.67], [1.255, 6.284, 11.886], [8.234, 2.994, 7.423], [7.707, 9.972, 10.663], [9.153, 5.465, 6.693], [6.064, 5.49, 12.711], [7.781, 2.38, 11.331], [6.089, 9.77, 6.904], [8.321, 0.96, 10.775], [7.016, 10.19, 13.49], [8.081, 5.749, 9.012], [10.323, 8.527, 10.807], [10.492, 1.026, 12.353], [5.876, 3.805, 6.284], [2.518, 0.412, 13.072], [0.17, 6.929, 10.863], [6.514, 5.358, 11.15], [1.583, 3.643, 10.738], [10.291, 7.312, 8.006], [7.688, 7.738, 7.481], [4.943, 3.433, 7.595], [7.04, 6.358, 13.685], [8.811, 6.591, 7.814], [9.366, 3.856, 6.541], [3.839, 0.305, 6.239], [4.094, 8.407, 10.838], [5.399, 0.698, 6.636], [2.535, 2.483, 11.348], [8.665, 2.784, 12.694], [5.946, 4.041, 13.48], [2.31, 7.411, 12.246], [10.304, 2.599, 12.619], [5.599, 2.447, 13.222], [5.242, 8.067, 8.694], [7.868, 3.439, 10.139], [0.645, 5.867, 13.338], [3.756, 8.474, 9.265], [8.5, 3.417, 5.152], [6.584, 8.789, 8.071], [1.463, 1.603, 16.273], [0.087, 3.518, 11.333], [1.533, 9.385, 7.091], [3.312, 3.668, 7.384], [7.314, 9.8, 9.12], [10.219, 4.866, 15.646], [0.505, 9.265, 9.483], [5.182, 1.82, 7.826], [7.344, 7.465, 14.82], [6.201, 2.236, 11.725], [2.539, 2.024, 12.921], [1.046, 8.33, 8.27], [0.258, 9.053, 12.27], [8.432, 9.788, 24.314], [4.934, 0.724, 25.841], [4.554, 7.882, 17.346], [10.187, 8.147, 21.672], [10.169, 9.614, 20.336], [6.4, 8.306, 18.263], [6.942, 4.162, 19.984], [4.969, 6.953, 21.933], [10.153, 2.988, 21.712], [10.18, 5.656, 24.033], [1.428, 4.537, 24.318], [3.182, 0.4, 24.03], [3.181, 5.647, 24.023], [3.505, 1.334, 20.882], [10.182, 0.405, 24.022], [6.92, 9.536, 19.944], [1.333, 0.397, 20.719], [6.682, 7.123, 25.415], [1.43, 0.722, 25.843], [1.784, 1.213, 18.862], [1.361, 5.549, 20.362], [1.428, 3.164, 25.792], [2.943, 4.24, 20.023], [8.352, 6.993, 21.803], [4.927, 3.166, 25.796], [8.466, 0.384, 20.621], [3.18, 3.122, 23.836], [8.666, 8.38, 17.989], [4.911, 0.066, 20.272], [8.429, 5.976, 25.849], [4.928, 3.84, 22.148], [1.378, 1.889, 22.071], [10.225, 4.29, 20.102], [1.398, 9.525, 22.267], [10.181, 8.379, 23.836], [6.681, 8.377, 23.832], [6.775, 3.098, 21.674], [10.182, 7.126, 25.42], [4.932, 5.974, 25.837], [6.698, 10.029, 17.023], [10.182, 3.129, 23.835], [8.418, 1.839, 22.027], [3.182, 7.121, 25.411], [3.182, 8.373, 23.827], [10.183, 1.872, 25.416], [6.683, 0.404, 24.024], [6.682, 1.87, 25.42], [3.368, 8.081, 21.8], [1.19, 2.801, 13.559], [8.433, 0.722, 25.842], [1.431, 9.787, 24.314], [3.182, 1.87, 25.42], [8.474, 5.583, 20.273], [4.22, 10.47, 18.321], [8.431, 8.418, 25.788], [3.077, 3.108, 21.697], [4.931, 8.415, 25.785], [8.434, 3.164, 25.79], [4.931, 4.532, 24.317], [6.682, 5.652, 24.026], [8.432, 4.539, 24.32], [1.391, 4.399, 22.144], [8.37, 9.504, 22.169], [8.459, 4.374, 22.104], [1.434, 8.416, 25.786], [4.933, 9.786, 24.314], [4.951, 9.588, 22.108], [6.629, 8.038, 21.55], [1.434, 5.975, 25.844], [6.972, 6.915, 19.636], [6.676, 3.125, 23.839], [2.035, 9.353, 17.584], [1.645, 7.015, 21.725], [3.222, 8.407, 18.491], [2.765, 1.051, 17.393], [2.404, 5.202, 15.604], [10.202, 6.796, 20.108], [8.321, 1.125, 18.621], [6.278, 1.1, 13.988], [8.66, 1.709, 15.964], [3.331, 10.364, 15.686], [4.836, 8.395, 19.735], [1.956, 7.855, 14.913], [7.022, 7.098, 16.418], [8.638, 10.263, 13.614], [10.321, 2.941, 17.129], [6.336, 1.428, 20.62], [9.074, 7.007, 17.003], [5.028, 4.292, 18.512], [3.702, 2.521, 17.479], [2.463, 6.854, 19.005], [7.401, 1.197, 17.124], [2.748, 9.337, 20.193], [6.272, 2.526, 17.34], [8.742, 5.575, 18.003], [0.397, 7.044, 16.799], [0.992, 6.046, 15.184], [2.493, 9.534, 14.406], [10.161, 1.551, 20.307], [0.65, 10.05, 14.549]]}, "structure_after_r2SCAN": {"cell_angstrom": [10.5, 10.5, 31.0], "elements": "O O Si O Si Si Si O O O O Si O O O O O O O Si O Si O Si O Si Si O O Si O Si O O O O O Si O O Si O Si Si O O Si O O O O Si Si O O O Si O Si O O O O O O O O Si O Si Si O Hf O O Hf O Hf O O Hf O Hf O O O O O Hf Hf O O Hf O O O O Hf O O Hf O O O O O O O Hf Hf O O O O Hf O Hf O Hf Hf O O Hf Hf Hf O O Hf O O Hf O Hf O O O O Hf O Hf O O O O O W W O O O O O O O O O O Pb O W Pb O O W O O O O W W O O", "tags": "0111000110110110100101010110110110111100010001011111101100011000100111012211111112222121122112112121121111221221212222211222112122222111221121211111111111111111111111111111", "positions_angstrom": [[1.367, 3.552, 9.182], [2.045, 5.142, 11.211], [6.976, 4.757, 9.711], [3.959, 2.463, 13.479], [2.68, 0.043, 7.387], [1.785, 3.06, 7.686], [7.221, 2.867, 6.071], [3.92, 8.871, 13.476], [8.724, 8.788, 10.844], [1.906, 1.447, 7.619], [6.615, 9.915, 11.893], [3.821, 7.769, 12.284], [5.672, 4.278, 8.774], [8.867, 7.535, 15.072], [4.637, 6.421, 12.606], [3.459, 10.0, 8.733], [6.588, 8.966, 14.35], [0.466, 3.497, 6.761], [2.461, 7.602, 8.713], [10.159, 10.282, 13.221], [6.526, 1.433, 5.67], [1.206, 6.318, 11.935], [8.234, 2.994, 7.423], [7.687, 10.013, 10.66], [9.153, 5.465, 6.693], [6.007, 5.546, 12.698], [7.745, 2.42, 11.33], [6.089, 9.77, 6.904], [8.279, 1.008, 10.75], [6.972, 10.261, 13.461], [8.081, 5.749, 9.012], [10.309, 8.557, 10.82], [10.436, 1.062, 12.292], [5.876, 3.805, 6.284], [2.472, 0.441, 13.01], [0.13, 6.959, 10.894], [6.48, 5.412, 11.139], [1.552, 3.684, 10.739], [10.291, 7.312, 8.006], [7.688, 7.738, 7.481], [4.943, 3.433, 7.595], [6.958, 6.423, 13.684], [8.811, 6.591, 7.814], [9.366, 3.856, 6.541], [3.839, 0.305, 6.239], [4.062, 8.434, 10.84], [5.399, 0.698, 6.636], [2.515, 2.523, 11.324], [8.632, 2.825, 12.683], [5.891, 4.097, 13.454], [2.261, 7.458, 12.26], [10.268, 2.631, 12.584], [5.553, 2.505, 13.2], [5.242, 8.067, 8.694], [7.85, 3.477, 10.143], [0.595, 5.923, 13.386], [3.756, 8.474, 9.265], [8.5, 3.417, 5.152], [6.584, 8.789, 8.071], [1.318, 1.787, 16.135], [0.044, 3.55, 11.297], [1.533, 9.385, 7.091], [3.312, 3.668, 7.384], [7.314, 9.8, 9.12], [10.209, 4.867, 15.691], [0.505, 9.265, 9.483], [5.182, 1.82, 7.826], [7.241, 7.555, 14.799], [6.16, 2.292, 11.705], [2.502, 2.051, 12.891], [1.046, 8.33, 8.27], [0.239, 9.104, 12.276], [8.124, 10.122, 24.269], [4.626, 1.058, 25.796], [4.334, 8.081, 17.349], [9.893, 8.463, 21.632], [9.861, 9.92, 20.289], [6.155, 8.597, 18.242], [6.646, 4.462, 19.932], [4.684, 7.28, 21.933], [9.855, 3.288, 21.669], [9.871, 5.99, 23.988], [1.119, 4.871, 24.273], [2.874, 0.734, 23.985], [2.872, 5.982, 23.978], [3.181, 1.653, 20.766], [9.874, 0.739, 23.977], [6.634, 9.855, 19.888], [1.048, 0.702, 20.654], [6.374, 7.458, 25.37], [1.122, 1.056, 25.798], [1.439, 1.391, 18.72], [1.062, 5.845, 20.337], [1.119, 3.498, 25.747], [2.622, 4.526, 19.965], [8.057, 7.312, 21.777], [4.619, 3.5, 25.751], [8.171, 0.702, 20.571], [2.871, 3.456, 23.791], [8.474, 8.661, 17.95], [4.614, 0.368, 20.241], [8.121, 6.31, 25.804], [4.619, 4.154, 22.091], [1.083, 2.193, 22.01], [9.93, 4.591, 20.066], [1.094, 9.845, 22.207], [9.872, 8.713, 23.79], [6.373, 8.711, 23.786], [6.463, 3.413, 21.633], [9.873, 7.46, 25.375], [4.623, 6.308, 25.792], [6.471, 10.279, 16.947], [9.874, 3.463, 23.79], [8.121, 2.157, 21.967], [2.874, 7.455, 25.366], [2.873, 8.707, 23.782], [9.874, 2.206, 25.371], [6.375, 0.739, 23.979], [6.374, 2.204, 25.375], [3.074, 8.386, 21.777], [1.15, 2.831, 13.508], [8.124, 1.056, 25.797], [1.123, 10.121, 24.268], [2.873, 2.205, 25.375], [8.178, 5.882, 20.257], [3.984, 10.665, 18.273], [8.122, 8.752, 25.743], [2.779, 3.413, 21.646], [4.622, 8.75, 25.74], [8.125, 3.498, 25.745], [4.622, 4.867, 24.272], [6.374, 5.986, 23.981], [8.123, 4.873, 24.275], [1.093, 4.708, 22.1], [8.053, 9.831, 22.119], [8.154, 4.69, 22.059], [1.125, 8.75, 25.741], [4.624, 10.121, 24.269], [4.636, 9.916, 22.066], [6.339, 8.358, 21.534], [1.125, 6.309, 25.799], [6.711, 7.222, 19.595], [6.368, 3.46, 23.794], [1.822, 9.575, 17.497], [1.347, 7.329, 21.687], [2.992, 8.657, 18.468], [2.54, 1.218, 17.324], [2.351, 5.384, 15.701], [9.906, 7.104, 20.078], [7.953, 1.506, 18.596], [6.249, 1.173, 13.964], [8.532, 1.843, 15.935], [3.234, 10.521, 15.65], [4.578, 8.678, 19.72], [1.856, 7.964, 14.941], [6.882, 7.286, 16.399], [8.593, 10.319, 13.587], [10.167, 2.975, 17.222], [6.006, 1.746, 20.598], [8.891, 7.247, 17.026], [4.744, 4.53, 18.428], [3.474, 2.686, 17.516], [2.209, 7.127, 19.006], [7.162, 1.454, 17.02], [2.471, 9.62, 20.136], [6.03, 2.8, 17.032], [8.516, 5.818, 17.994], [0.225, 7.151, 16.803], [0.889, 6.121, 15.255], [2.423, 9.607, 14.398], [9.876, 1.861, 20.24], [0.595, 10.165, 14.532]]}, "run_times": ["melt and quench of 2 cells with the learned potential PET-MAD, 64 runs (172 atoms): 2,232 to 5,396 s each on 4 vCPUs (AMD EPYC, Intel Xeon).", "r²SCAN relaxation, 128 runs (172 atoms): 120 to 1,000 s each on 16 vCPUs (AMD EPYC, Intel Xeon).", "HSE06 single point, 4 runs (172 atoms): 479 to 562 s each on 16 vCPUs (AMD EPYC)."]}